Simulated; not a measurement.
{"formula": "Sr3NiPtO6", "space_group": "R-3c", "property": "relaxed structure and formation energy", "method": {"name": "r²SCAN+U (U = 2.4 eV on Ni)", "program": "dft", "known_error": "On oxides and halides with a U in our tests, it missed measured formation enthalpies by 0.03 eV per atom and volumes by 1% on average. Its competing phases and elements may have used any of our builds. Put on one zero, their energies agreed within 0.13 meV per atom in nine of ten, but about one magnetic run in fifty ended in another state."}, "notes": ["A learned potential took the relaxation's first steps, and DFT finished it. No distortion of lower symmetry was looked for, except any that an order of spins or orbitals brings, so the crystal may be unstable against one.", "The values with spin–orbit coupling rest on a further run, with no atom moved and the spins started along c. All the others leave it out.", "The hull is built from a list of measured and predicted phases of these elements, in the same method. Most of those were relaxed by a learned potential and then loosely by DFT, which in a few left the potential's cell as it was.", "The energies of the metals with a U, and of O₂, F₂ and Cl₂, each have a shift that is fitted to measured formation enthalpies.", "The formation energy is relative to fcc Sr (ferromagnetic in r²SCAN, unlike the real metal; the moments lower that metal by about 8 meV per Sr atom), Ni's fitted energy, fcc Pt and O₂'s fitted energy.", "Our list of phases has no other structure of this formula, so none was compared.", "In our tests on oxides of divalent Mn or Ni, the gap in r²SCAN with a U was mostly too narrow, by up to 1.8 eV.", "With spin–orbit coupling a gap in r²SCAN+U is usually too narrow, so it needn't be nearer the real one than the gap without.", "r²SCAN+U can choose the wrong magnetic order, or give one to a crystal that really has none."], "caution": "Some of these results are doubtful; see the notes after them.", "structure": {"cell": {"a": 9.589, "c": 11.201}, "sites": [["Sr", "18e", 0.3649, 0, 0.25], ["Ni", "6a", 0, 0, 0.25], ["Pt", "6b", 0, 0, 0], ["O", "36f", 0.0257, 0.1744, 0.3852]], "relaxed_in": "r²SCAN+U (U = 2.4 eV on Ni)", "before_relaxation": {"source": "a calculated one from the Materials Project", "space_group": "R-3c", "cell": {"a": 9.682, "c": 11.336}, "sites": [["Sr", "18e", 0.3641, 0, 0.25], ["Ni", "6a", 0, 0, 0.25], ["Pt", "6b", 0, 0, 0], ["O", "36f", 0.0248, 0.1744, 0.3849]]}}, "values": {"formation_energy_eV_per_atom": -2.221, "energy_above_hull_meV_per_atom": 0, "band_gap_eV": 2.84, "gap_is_direct": false, "least_direct_gap_eV": 3.01, "density_g_per_cm3": 6.84, "volume_Å3_per_atom": 13.51, "magnetic_order": "ferromagnetic", "kind_of_order_is_decided_in_this_method": false, "net_moment_μB_per_formula_unit": 2.0, "formation_energy_with_spin_orbit_eV_per_atom": -2.228, "band_gap_with_spin_orbit_eV": 2.72, "dimensions_of_bonding": 3, "is_polar": false, "nearest_neighbours_Å": {"Pt–O": 2.02, "Ni–O": 2.18, "Sr–O": 2.48}, "neighbours": {"Sr": "8 O at 2.48 to 2.75 Å", "Ni": "6 O at 2.18 Å [distorted NiO₆ trigonal prism]", "Pt": "6 O at 2.02 Å [PtO₆ octahedron, angles 84 to 96°]", "O": "1 Pt at 2.02 Å, 1 Ni at 2.18 Å (Pt–O–Ni 84°) and 4 Sr at 2.48 to 2.75 Å"}, "shortest_distances_of_other_pairs_Å": {"Ni–Pt": 2.8, "Sr–Pt": 3.2, "Sr–Ni": 3.5, "Sr–Sr": 3.58}, "lowest_mixture_of_other_formulas": [{"formula": "Sr4PtO6", "space_group": "R-3c", "share_of_atoms": 0.667, "formation_energy_eV_per_atom": -2.569, "structure_is_from": "the Materials Project"}, {"formula": "NiO", "space_group": "Fm-3m", "share_of_atoms": 0.182, "formation_energy_eV_per_atom": -1.234, "structure_is_from": "the Materials Project"}, {"formula": "SrPtO3", "space_group": "Cmcm", "share_of_atoms": 0.151, "formation_energy_eV_per_atom": -1.81, "structure_is_by_analogy": true}], "energy_above_that_mixture_meV_per_atom": -10}, "measured": ["Measurements find no magnetic order, down to 0.04 K, by muon spin relaxation, on a powder (Anand et al., arXiv:2310.15821, 2023)."], "notes_on_the_results": {"notes": ["Another state ties with parallel spins, which are shown by convention.", "The lowest orders that were compared lie within 1 meV per magnetic atom of each other, so in this method the crystal would order only below about 10 K, if at all, unless other pairs of spins couple more strongly.", "Through its 8 O, Sr shares faces with 4 Sr and 2 Pt, edges with 4 Sr and 3 Ni, and corners with 4 Sr, 2 Ni and 2 Pt. Through its 6 O, Ni shares faces with 2 Pt, edges with 9 Sr, and corners with 6 Sr. Through its 6 O, Pt shares faces with 6 Sr and 2 Ni, and corners with 6 Sr.", "The relaxed crystal is itself among the listed phases, one from the Materials Project, and the Materials Project or the COD lists a sample in its space group.", "The magnetic order is undecided, since the lowest states are too close to rank with confidence.", "The gap depends on the order: in r²SCAN+U and on the same k-points, another state, with opposed spins and no net moment, has a gap that is 0.13 eV wider.", "Occupations of the d shells' natural orbitals, out of 1 for each spin, with U = 2.4 eV on Ni: Ni, majority 1.00 × 5 and minority 0.99 × 3, 0.14 × 2.", "The electrons with a U may settle in several states, and this is the lowest that a search found in this cell.", "The band gap runs from the top of the valence bands at the zone-boundary point k = (0.5, 0.5, 0) in the majority spin to the bottom of the conduction bands at a point near k = (0, 0.14, 1.25) in the other. The least direct gap within one spin lies at a point near k = (0.41, 0.59, 0.09). Here k is in the reciprocal axes of the conventional cell."]}, "run_times": {"relaxation_and_ground_state": ["r²SCAN+U single point (22 atoms, 32 k-points, spin-polarised): 21 s on 4 vCPUs (AMD EPYC).", "r²SCAN+U search for the lowest filling of the orbitals, 2 runs (22 atoms, 3×3×3 k-mesh, spin-polarised, light settings): 18 to 94 s each on 4 vCPUs (AMD EPYC).", "r²SCAN+U single point, 9 runs (22 atoms, spin-polarised): from 11 s (3×3×3 k-mesh, light settings) to 38 s (32 k-points) on 4 vCPUs (AMD EPYC), summing to 3.7 min.", "r²SCAN+U single point, 6 runs (spin-polarised): from 13 s (22 atoms, 128 k-points) to 71 s (44 atoms, 64 k-points) on 16 vCPUs (AMD EPYC), summing to 2.8 min.", "r²SCAN+U relaxation (22 atoms, 32 k-points, spin-polarised, 5 steps): 15 s on 16 vCPUs (AMD EPYC).", "r²SCAN+U single point (22 atoms, 32 k-points, light settings): 11 s on 4 vCPUs (AMD EPYC).", "r²SCAN+U single point with band energies, 4 runs (22 atoms, spin-polarised): from 13 s (3×3×3 k-mesh, bands at 14 k-points) to 34 s (128 k-points, bands at 31 k-points) on 16 vCPUs (AMD EPYC), summing to 94 s.", "r²SCAN+U+SOC single point with band energies, 2 runs (22 atoms, 3×3×3 k-mesh): 20 s (bands at 14 k-points) and 24 s (with a search for the band edges over many further k-points) on 16 vCPUs (AMD EPYC).", "Together these used 1.8 vCPU-hours."]}}